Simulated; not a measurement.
{"formula": "InAlN2", "space_group": "Pna2_1", "property": "point defect", "of": {"defect": "N vacancy", "site": ["N", "4a", 0.1042, 0.147, 0.4061]}, "method": {"name": "DD-RSH-CAM supercell at one k-point, with the atoms held where r²SCAN left them after a search in PBEsol, and corrected for its size", "program": "VASP 6.6.1, with our DFT code for the band gap and the permittivities, and pydefect 0.10.1 for the correction", "known_error": "Seven anion vacancies' levels were 0.2 eV from measured ones on average."}, "notes": ["VASP then ran DD-RSH-CAM on four of the defect's structures and on the perfect cell, with the atoms held. Those are the states that were stable in r²SCAN or might become so, and the hybrid hasn't tested any other charge. The valence-band top is the perfect cell's highest level, moved by r²SCAN's step from its k-point to the true top, and the gap of 3.2 eV is DD-RSH-CAM's by our DFT code. DD-RSH-CAM's share of exact exchange falls from 100% at short range to 18% at long range, which is the inverse of the crystal's electronic permittivity, and is half way between at 0.4 Å.", "The remaining notes are on the crystal's structure and ground state.", "The gap in r²SCAN is typically 20 to 30% too narrow, by our tests."], "caution": "Some of these results are doubtful; see the notes after them.", "values": {"host_band_gap_eV": 3.18, "stable_charges": [3, 2, 1, 0], "transition_levels": [{"charges": "+3/+2", "above_valence_band_eV": 0.99, "below_conduction_band_eV": 2.19}, {"charges": "+2/+1", "above_valence_band_eV": 1.02, "below_conduction_band_eV": 2.16}, {"charges": "+1/0", "above_valence_band_eV": 3.15, "below_conduction_band_eV": 0.03, "kind": "shallow donor"}]}, "structure": {"cell": {"a": 5.714, "b": 6.646, "c": 5.359}, "sites": [["In", "4a", 0.0908, 0.1235, 0], ["Al", "4a", 0.0761, 0.6256, 0.0028], ["N", "4a", 0.0596, 0.6032, 0.3545], ["N", "4a", 0.1042, 0.147, 0.4061]], "relaxed_in": "r²SCAN", "starting_structure": "a calculated one from the Materials Project"}, "ground_state": {"method": "r²SCAN", "program": "our DFT code", "energy_above_hull_meV_per_atom": 14, "magnetic_order": "none"}, "notes_on_the_results": {"notes": ["Charges from +3 to −1 were calculated, in a supercell of 64 atoms whose images lie 10.3 Å apart. There, at one mean-value k-point, away from Γ, VASP relaxed 14 defect structures with PBEsol, and then, with r²SCAN, the best at each charge that the defect held. A relaxation stops, often at its first step in the second functional, once it is predicted to gain under 4 meV more in the first or 8 meV in the second, and that gain is counted. One that runs out of steps may have up to 50 meV left. The size correction (after Kumagai and Oba) uses a static permittivity of 9.7 to 11.2 by axis. Of two sites it is on the one that is lowest at a charge of +3, by 0.03 eV in PBEsol. Its other charges were started only there, and on another site its levels may differ.", "As the Fermi level rises through the gap, the defect's charge goes from +3 to +2, then +1, then 0. (+3/+2) lies 0.99 eV above the valence-band top and 2.19 eV below the conduction-band bottom. (+2/+1) lies 1.02 eV above the valence-band top and 2.16 eV below the conduction-band bottom. (+1/0) is shallow: no deeper state of its electron was found, and a hydrogen-like model with a calculated band mass of 0.23 free-electron masses binds it by roughly 0.03 eV. No negative state was found to be stable in the gap.", "Counting from the valence-band top, the study from r²SCAN's energies, in HSE06's gap of 2.8 eV, has (+3/+2) at 0.62 eV; (+2/+1) at 0.68 eV; (+1/0) shallow, about 0.03 eV from the conduction-band bottom by a hydrogen-like model. That puts (+3/+2) 2.16 eV and (+2/+1) 2.10 eV below HSE06's conduction-band bottom.", "At a charge of +3, its 2 nearest Al (at first 1.90 Å away) move about 0.45 Å outwards, and its 2 nearest In (at first 2.18 Å away) move about 0.4 Å outwards. At a charge of +2, with one unpaired electron and 44% of the atoms' spin on two In and two N, its 2 nearest Al (at first 1.90 Å away) move about 0.35 Å outwards, and its 2 nearest In (at first 2.18 Å away) move about 0.1 Å outwards. At a charge of +1, its 2 nearest Al (at first 1.90 Å away) move about 0.25 Å outwards, and its 2 nearest In (at first 2.18 Å away) move about 0.1 Å inwards.", "No search was made for a distortion that traps its electron on the host's atoms, and one so light is taken to stay free.", "A shallow level's depth isn't the hybrid's own, since the model takes its mass and permittivity from the study in r²SCAN. The charge +2 is stable by only 0.02 eV, which is within this method's error, so it may not be stable at all."]}, "run_times": {"this_property": ["Our DFT code, r²SCAN DFPT permittivity and Born charges with their ground state (16 atoms, 72 k-points, further k-points of its own for the field's response): 30 s on 16 vCPUs (AMD EPYC).", "Our DFT code, RPA@r²SCAN dielectric matrix at one q-point with its ground state (16 atoms, 2 k-points, 849 empty bands, 150 eV screening cutoff): 7 s on 16 vCPUs (AMD EPYC).", "Our DFT code, DD-RSH-CAM single point (16 atoms, 54 k-points): 83 s on 16 vCPUs (Intel Xeon).", "Our DFT code, DD-RSH-CAM's screened stand-in single point with band energies (16 atoms, 54 k-points, bands at 2 k-points): 67 s on 16 vCPUs (AMD EPYC).", "Our DFT code, r²SCAN single point (16 atoms, 48 k-points): 12 s on 4 vCPUs (Intel Xeon 6975P-C).", "Our DFT code, HSE06 single point with band energies (16 atoms, 54 k-points, bands at 2 k-points): 54 s on 16 vCPUs (AMD EPYC).", "Our DFT code, r²SCAN single point with band energies (16 atoms, 108 k-points, bands at 4 k-points): 10 s on 4 vCPUs (AMD EPYC 9R45).", "Our DFT code, r²SCAN DFPT Γ-point phonons, permittivity and Born charges with their ground state (16 atoms, 72 k-points, further k-points of its own for the field's response): 5 s on one H100 GPU.", "pydefect, finite-size charge corrections, 19 runs: 2 to 3 s each on 4 vCPUs, summing to 47 s.", "Its runs, timed or not, include those on the perfect crystal, and the semilocal search for the defect's structures."]}}